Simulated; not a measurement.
{"formula": "LiAlSi2O6", "space_group": "C2/c", "property": "relaxed structure and formation energy", "method": {"name": "r²SCAN", "program": "dft", "known_error": "On oxides and halides in our tests, it missed measured formation enthalpies by 0.07 eV per atom and volumes by 1% on average. Its competing phases and elements may have used any of our builds. Put on one zero, their energies agreed within 0.13 meV per atom in nine of ten, but about one magnetic run in fifty ended in another state."}, "notes": ["A learned potential took the relaxation's first steps, and DFT finished it. No distortion of lower symmetry was looked for, except any that an order of spins or orbitals brings, so the crystal may be unstable against one.", "The hull is built from a list of measured and predicted phases of these elements, in the same method. Most of those were relaxed by a learned potential and then loosely by DFT, which in a few left the potential's cell as it was.", "A label such as O1 counts that element's sites, in the structure's order.", "The formation energy is relative to bcc Li, fcc Al, diamond Si and O₂ molecules.", "The gap in r²SCAN is typically 20 to 30% too narrow, by our tests."], "caution": "Some of these results are doubtful; see the notes after them.", "values": {"formation_energy_eV_per_atom": -3.029, "energy_above_hull_meV_per_atom": 7, "cohesive_energy_eV_per_atom": 6.18, "band_gap_eV": 6.46, "gap_is_direct": false, "least_direct_gap_eV": 6.56, "density_g_per_cm3": 3.17, "volume_Å3_per_atom": 9.74, "magnetic_order": "none", "dimensions_of_bonding": 3, "is_polar": false, "nearest_neighbours_Å": {"Si–O": 1.59, "Al–O": 1.82, "Li–O": 2.08}, "neighbours": {"Li": "6 O (2 at 2.08, 2 at 2.25 and 2 at 2.27 Å)", "Al": "6 O (2 at 1.82, 2 at 1.95 and 2 at 2.00 Å) [AlO₆ octahedron, angles 79 to 100°]", "Si": "4 O (1 at 1.59, 2 at 1.63 and 1 at 1.64 Å) [SiO₄ tetrahedron, angles 104 to 117°]", "O1": "1 Si at 1.64 Å, 2 Al at 1.95 and 2.00 Å and 1 Li at 2.08 Å", "O2": "1 Si at 1.59 Å, 1 Al at 1.82 Å (Si–O–Al 149°) and 1 Li at 2.27 Å", "O3": "2 Si at 1.63 Å (139° apart) and 1 Li at 2.25 Å"}, "shortest_distances_of_other_pairs_Å": {"Li–Si": 2.86, "Li–Al": 3.01, "Al–Al": 3.04, "Si–Si": 3.05, "Al–Si": 3.11}, "lowest_mixture_of_other_formulas": [{"formula": "LiAlSiO4", "space_group": "R3", "share_of_atoms": 0.7, "formation_energy_eV_per_atom": -3.042, "structure_is_from": "the Materials Project"}, {"formula": "SiO2", "space_group": "P3_221", "share_of_atoms": 0.3, "formation_energy_eV_per_atom": -3.021, "structure_is_from": "the Materials Project"}], "energy_above_that_mixture_meV_per_atom": 7}, "measured": ["Measured at 293 K: a = 9.462 Å, b = 8.392 Å, c = 5.221 Å and β = 110.18° (Acta Crystallographica B, 1999; COD 2003129). The relaxed volume is 0.1% larger. In the measured cell, the relaxed fractional coordinates put every atom within 0.04 Å of its measured place.", "The measured enthalpy of formation is −3.165 eV per atom, at 298 K, taken here to be of the form with space group C2/c (assessed by Robie and Hemingway, U.S. Geological Survey Bulletin 2131, 1995).", "The measured bulk modulus is 145 GPa, at room temperature, by resonant ultrasound spectroscopy, on a single crystal (Sondergeld et al., Journal of Geophysical Research, 2006).", "The measured pressure of the first change of structure is 3.19 GPa, to a P2₁/c structure, with a hysteresis of 0.81 GPa, by x-ray diffraction, on a single crystal (Ullrich et al., arXiv:1001.3576, 2010).", "The measured heat capacity is 15.89 J/(K·mol of atoms), at 298 K (assessed by Robie and Hemingway, U.S. Geological Survey Bulletin 2131, 1995).", "The measured standard entropy is 12.93 J/(K·mol of atoms), at 298 K (assessed by Robie and Hemingway, U.S. Geological Survey Bulletin 2131, 1995).", "The measured static permittivity is 8.46, along b, by capacitance measurement at 1 MHz, on a single crystal (Shannon et al., Physics and Chemistry of Minerals, 1992). In this crystal's measurements, a, b and c should be those of about 9.46, 8.39 and 5.22 Å. They haven't been renamed to suit the calculated cell, which may name its axes otherwise, as may the papers.", "The measured isotropic chemical shift of its Si atoms is −91 ppm, relative to tetramethylsilane, by magic-angle-spinning NMR, on a natural sample (Smith et al., American Mineralogist, 1983).", "A measured enthalpy of formation is usually for about 298 K, and from the elements in their standard states. It includes zero-point motion and the heat that the compound and its elements take up from 0 K, which a calculated formation energy leaves out.", "Measured: density 3.15 g/cm³ (low spodumene, monoclinic, 293 K).", "Measured: density 3.18 g/cm³ (spodumene, single crystal).", "Measured: density 3.188 g/cm³ (spodumene, 298 K, X-ray).", "Measured: formation enthalpy -3045 kJ/mol (spodumene, 298 K).", "Measured: formation enthalpy -3055 kJ/mol (α-spodumene).", "Measured: formation enthalpy -3053.5 kJ/mol (spodumene, 298.15 K).", "Measured: volume 9.73 Å³/atom (297 K, diffraction).", "Measured: volume 9.76 Å³/atom (298 K, diffraction).", "Measured: volume 9.73 Å³/atom (293 K, diffraction)."], "structure": {"cell": {"a": 9.495, "b": 8.388, "c": 5.221, "beta": 110.42}, "sites": [["Li", "4e", 0, 0.2284, 0.25], ["Al", "4e", 0, 0.5929, 0.25], ["Si", "8f", 0.2061, 0.0937, 0.7416], ["O", "8f", 0.1095, 0.4171, 0.1416], ["O", "8f", 0.1348, 0.2673, 0.6997], ["O", "8f", 0.1441, 0.0158, 0.4367]], "relaxed_in": "r²SCAN", "before_relaxation": {"source": "a measured one from the Crystallography Open Database", "space_group": "C2/c", "cell": {"a": 9.462, "b": 8.392, "c": 5.221, "beta": 110.18}, "sites": [["Li", "4e", 0, 0.2253, 0.25], ["Al", "4e", 0, 0.5933, 0.25], ["Si", "8f", 0.2059, 0.0935, 0.7441], ["O", "8f", 0.1097, 0.4177, 0.1406], ["O", "8f", 0.1353, 0.2671, 0.6995], ["O", "8f", 0.1434, 0.0133, 0.4417]]}}, "notes_on_the_results": {"notes": ["Through its 6 O, Li shares edges with 3 Al and 2 Si, and corners with 4 Si. Through its 6 O, Al shares edges with 3 Li and 2 Al, and corners with 6 Si. Through its 4 O, Si shares an edge with 1 Li, and corners with 2 Li, 3 Al and 2 Si (Si–O–Si 139°).", "Another structure of this formula, one from the Materials Project in space group P2_1/c, lies 1 meV per atom above the crystal, which counts as a tie, and has nearly the same volume.", "The relaxed crystal is itself among the listed phases, one from the Materials Project, and the Materials Project or the COD lists a sample in its space group.", "No moments survive from a start with parallel spins.", "The band gap is indirect, from the zone-boundary point k = (1, 0, 0) to Γ. The least direct gap lies at Γ. Here k is in the reciprocal axes of the conventional cell."]}, "run_times": {"relaxation_and_ground_state": ["r²SCAN single point, 2 runs (20 atoms): 16 s (48 k-points, spin-polarised) and 16 s (224 k-points) on 4 vCPUs (Intel Xeon).", "r²SCAN relaxation (20 atoms, 48 k-points, 5 steps): 8 s on 4 vCPUs (AMD EPYC 9R45).", "r²SCAN single point with band energies (20 atoms, 48 k-points, bands at 105 k-points): 14 s on 4 vCPUs (Intel Xeon 6975P-C).", "r²SCAN single point with band energies (20 atoms, 48 k-points, bands at 10 k-points): 3 s on 16 vCPUs (AMD EPYC).", "Together these used 4.4 vCPU-minutes."]}}